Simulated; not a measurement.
{"formula": "MoRhP", "space_group": "Pnma", "property": "optical response and colour of a metal", "method": {"name": "r²SCAN", "program": "dft", "known_error": "In our tests on 21 metals, its reflectance near 633 nm missed the measured one by 4 percentage points in the median, but by 19 to 28 in copper, TiN and AuAl₂, and in an earlier test by 38 in VN."}, "notes": ["The spectrum is that of independent particles, without local fields or spin–orbit coupling. The free electrons' damping isn't calculated, but taken as 0.1 eV. The transitions between bands are smeared by 0.1 eV, and their lifetimes, which would smooth peaks and dips, are left out.", "A reflectance is a flat surface's at normal incidence, and the colour is that of its mirror reflection in daylight. They and ε are means over polarisations. The film is free-standing and has that mean ε, and the sunlight is AM1.5G. The sphere is far smaller than the wavelength, and a value for a range is a mean over photon energy.", "The lowest plasmon is taken as the first energy at which ε₁ rises through zero with an ε₂ under 2, or under 5 if that zero is sharp. The strongest peak of energy loss can lie far higher. Over 8 eV ε₁ often grazes zero, so the plasmon can be many eV wide, and another zero could have counted. Its energy hasn't been tested against measurement."], "structure": {"cell": {"a": 5.947, "b": 3.919, "c": 6.978}, "sites": [["Mo", "4c", 0.0332, 0.25, 0.1638], ["Rh", "4c", 0.1374, 0.25, 0.5725], ["P", "4c", 0.2488, 0.25, 0.8852]], "relaxed_in": "r²SCAN", "starting_structure": "a calculated one from the Materials Project"}, "values": {"unscreened_plasma_energy_of_free_electrons_eV": 2.35, "least_unscreened_plasma_energy_over_polarisations_eV": 1.91, "polarisation_of_plasmon_and_onset": "along b", "lowest_plasmon_eV": 23.8, "interband_onset_eV": null, "reflectance_percent": {"450 nm": 51, "550 nm": 56, "633 nm": 55, "650 nm": 55}, "permittivity_at_633_nm": {"ε1": 11, "ε2": 28}, "interband_ε2": {"0.5 eV": 38, "0.75 eV": 37, "1 eV": 39, "1.25 eV": 35, "1.5 eV": 29, "2 eV": 29, "3 eV": 20, "5 eV": 12}, "colour_CIELAB": {"L*": 79, "a*": -1, "b*": 5, "C*": 5}, "sunlight_absorbed_by_an_opaque_piece_percent": 44, "daylight_through_a_10_nm_film_percent": 16, "width_of_hyperbolic_range_eV": 0.0, "absorption_of_a_small_sphere_in_water_um2_per_um3": {"400 to 700 nm": 10, "700 to 1350 nm": 3.4}, "mean_interband_ε2_from_800_to_2500_nm": 36}, "ground_state": {"method": "r²SCAN", "program": "dft", "energy_above_hull_meV_per_atom": 16, "magnetic_order": "none"}, "notes_on_the_results": {"notes": ["The DFT code found the electrons' ground state again for the spectrum, with its own PAW datasets, at the structure that an earlier build had relaxed. The spectrum's ε₁ includes, at each photon energy, the part from the empty bands above those that are summed, and from the atoms' cores where their datasets allow that.", "The free electrons' plasma energy is 2.35 eV (2.1 along a, 2.9 along b and 1.9 along c). The plasmon is given for light polarised along b, where the crystal conducts best. That polarisation's ε₁ first rises through zero at 0.41 eV, but with an ε₂ of 57 that is too damped to count as a plasmon. The lowest zero that is sharp, or has little loss, is the plasmon at 23.80 eV.", "For light polarised along b, the ε₂ of the transitions between bands is already over 1 at 0.3 eV, the lowest energy that is looked at, so no onset is given. A clear window, in which it stays under 1 just above the plasmon, is looked for only where the plasmon lies under 5 eV.", "At 633 nm, depending on the polarisation, it reflects 55% along a, 51% along b and 59% along c, a contrast of 8 points.", "The absorption of a small sphere of it in water has no strong, clear peak between 0.5 and 5 eV, but rises to 42 μm² per μm³ by 5 eV. The sphere's plasmon needs ε₁ near −3.5 and a small ε₂.", "From 3.31 eV to 5.44 eV, ε₁ is negative for one polarisation and positive for another, and that is the widest of several such stretches. But to count as hyperbolic it has to be larger in size than ε₂ in both, and no such range is 0.05 eV wide. Within that stretch it comes nearest at 4.17 eV, where ε is 0.03 + 14i along a, 2.6 + 14i along b and −2.8 + 15i along c."]}, "run_times": {"this_property": ["r²SCAN single point with independent-particle optics (12 atoms, 360 k-points, 92 empty bands, k·p interpolation between 180 of the k-points): 1.7 min on 16 vCPUs (Intel Xeon)."]}}